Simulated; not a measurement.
{"formula": "Ag2SnTe2Se", "space_group": "Cmc2_1", "property": "Raman spectrum", "method": {"name": "harmonic modes at Γ, from force constants by displacements in r²SCAN+rVV10, and Born charges and Raman tensors by perturbation theory in r²SCAN, with Placzek's formula for a powder's areas at 532 nm and 300 K, off resonance", "program": "The DFT code, with our own scripts for the modes, their symmetries and their areas", "known_error": "In our tests on 40 insulators, half of 110 measured Raman lines were met within 1.4%, and nine in ten within 7%."}, "notes": ["Strongest means of largest area. Widths aren't calculated, and a narrow line may stand taller.", "Only a few kinds of bond are examined in naming a mode's motion, so it may also stretch others.", "Stability away from Γ wasn't calculated.", "The values leave out spin–orbit coupling.", "The remaining notes are on the crystal's structure and ground state.", "The ground state's two gaps alone don't show whether spin–orbit coupling has inverted the bands.", "r²SCAN+rVV10 puts Cu's and Ag's filled d levels too high, so such a compound's gap is typically 0.6 to 1.1 eV too narrow, and can close."], "caution": "Some of these results are doubtful; see the notes after them.", "structure": {"cell": {"a": 13.449, "b": 7.629, "c": 7.246}, "sites": [["Ag", "8b", 0.1559, 0.1683, 0], ["Sn", "4a", 0, 0.3402, 0.494], ["Te", "8b", 0.1681, 0.1746, 0.379], ["Se", "4a", 0, 0.3385, 0.8631]], "relaxed_in": "r²SCAN+rVV10", "starting_structure": "a calculated one from the Alexandria database"}, "values": {"lines_allowed_by_symmetry": 33, "strongest_line_cm-1": null, "strongest_line_percent_of_area": null, "strongest_line_efficiency_1e-9_per_cm_per_sr": null, "total_efficiency_1e-9_per_cm_per_sr": null, "lines": [{"frequency_cm-1": 19, "symmetry": "A2", "area_percent_of_strongest": null, "kinetic_energy_and_motion": "Ag 53%, Te 31%"}, {"frequency_cm-1": 23, "symmetry": "A1", "area_percent_of_strongest": null, "kinetic_energy_and_motion": "Ag 50%, Te 39%"}, {"frequency_cm-1": 28, "symmetry": "B1", "area_percent_of_strongest": null, "kinetic_energy_and_motion": "Ag 61%, Te 39%"}, {"frequency_cm-1": 30, "symmetry": "A2", "area_percent_of_strongest": null, "kinetic_energy_and_motion": "Ag 62%, Te 29%"}, {"frequency_cm-1": 40, "symmetry": "A1", "area_percent_of_strongest": null, "kinetic_energy_and_motion": "Ag 55%, Sn 18%, Te 16%"}, {"frequency_cm-1": 41, "symmetry": "B2", "area_percent_of_strongest": null, "kinetic_energy_and_motion": "Ag 57%, Te 20%"}, {"frequency_cm-1": 45, "symmetry": "B1", "area_percent_of_strongest": null, "kinetic_energy_and_motion": "Ag 49%, Te 28%, Sn 16%"}, {"frequency_cm-1": 46, "symmetry": "A2", "area_percent_of_strongest": null, "kinetic_energy_and_motion": "Te 44%, Ag 31%, Sn 25%"}, {"frequency_cm-1": 53, "symmetry": "B2", "area_percent_of_strongest": null, "kinetic_energy_and_motion": "Ag 42%, Te 27%, Sn 23%"}, {"frequency_cm-1": 60, "symmetry": "A1", "area_percent_of_strongest": null, "kinetic_energy_and_motion": "Sn 53%, Se 23%, Ag 17%"}, {"frequency_cm-1": 90, "symmetry": "B1", "area_percent_of_strongest": null, "kinetic_energy_and_motion": "Ag 78%"}, {"frequency_cm-1": 93, "symmetry": "A2", "area_percent_of_strongest": null, "kinetic_energy_and_motion": "Ag 63%, Te 24%"}, {"frequency_cm-1": 96, "symmetry": "B2", "area_percent_of_strongest": null, "kinetic_energy_and_motion": "Ag 81%"}, {"frequency_cm-1": 103, "symmetry": "A1", "area_percent_of_strongest": null, "kinetic_energy_and_motion": "Ag 63%, Sn 19%, Te 17%"}, {"frequency_cm-1": 108, "symmetry": "B2", "area_percent_of_strongest": null, "kinetic_energy_and_motion": "Sn 42%, Se 26%, Te 17%"}, {"frequency_cm-1": 115, "symmetry": "B1", "area_percent_of_strongest": null, "kinetic_energy_and_motion": "Te 74%, Se 15%"}, {"frequency_cm-1": 116, "symmetry": "A2", "area_percent_of_strongest": null, "kinetic_energy_and_motion": "Te 60%, Ag 21%, Se 20%"}, {"frequency_cm-1": 128, "symmetry": "B2", "area_percent_of_strongest": null, "kinetic_energy_and_motion": "Te 60%, Ag 36%"}, {"frequency_cm-1": 131, "symmetry": "A1", "area_percent_of_strongest": null, "kinetic_energy_and_motion": "Te 53%, Ag 43%"}, {"frequency_cm-1": 131, "symmetry": "A2", "area_percent_of_strongest": null, "kinetic_energy_and_motion": "Te 52%, Ag 38%"}, {"frequency_cm-1": 134, "symmetry": "A1", "area_percent_of_strongest": null, "kinetic_energy_and_motion": "Te 62%, Ag 34%"}, {"frequency_cm-1": 138, "symmetry": "B2", "area_percent_of_strongest": null, "kinetic_energy_and_motion": "Te 63%, Ag 32%"}, {"frequency_cm-1": 139, "symmetry": "B1", "area_percent_of_strongest": null, "kinetic_energy_and_motion": "Te 60%, Ag 40%"}, {"frequency_cm-1": 143, "symmetry": "B1", "area_percent_of_strongest": null, "kinetic_energy_and_motion": "Se 60%, Ag 29%; stretches Ag–Se"}, {"frequency_cm-1": 146, "symmetry": "A2", "area_percent_of_strongest": null, "kinetic_energy_and_motion": "Se 49%, Ag 33%, Te 19%; stretches Ag–Se"}, {"frequency_cm-1": 147, "symmetry": "A1", "area_percent_of_strongest": null, "kinetic_energy_and_motion": "Se 58%, Te 35%"}, {"frequency_cm-1": 154, "symmetry": "B2", "area_percent_of_strongest": null, "kinetic_energy_and_motion": "Te 50%, Se 44%"}, {"frequency_cm-1": 180, "symmetry": "B2", "area_percent_of_strongest": null, "kinetic_energy_and_motion": "Sn 44%, Se 39%, Te 17%; stretches Sn–Se"}, {"frequency_cm-1": 184, "symmetry": "A1", "area_percent_of_strongest": null, "kinetic_energy_and_motion": "Se 53%, Sn 34%; stretches Sn–Se"}, {"frequency_cm-1": 193, "symmetry": "A1", "area_percent_of_strongest": null, "kinetic_energy_and_motion": "Sn 42%, Se 37%, Te 20%; stretches Sn–Se"}, {"frequency_cm-1": 200, "symmetry": "B2", "area_percent_of_strongest": null, "kinetic_energy_and_motion": "Se 52%, Sn 44%; stretches Sn–Se"}, {"frequency_cm-1": 200, "symmetry": "B1", "area_percent_of_strongest": null, "kinetic_energy_and_motion": "Sn 57%, Te 42%"}, {"frequency_cm-1": 200, "symmetry": "A2", "area_percent_of_strongest": null, "kinetic_energy_and_motion": "Sn 59%, Te 41%"}], "optical_modes_by_where_symmetry_allows_them": {"Raman": "8A2", "Raman and infrared": "9A1 + 7B1 + 9B2"}, "mean_electronic_permittivity": null}, "ground_state": {"method": "r²SCAN+rVV10", "program": "dft", "energy_above_hull_meV_per_atom": 58, "magnetic_order": "none"}, "notes_on_the_results": {"notes": ["In r²SCAN+rVV10 the crystal has almost no gap, so any laser would be in resonance.", "In r²SCAN+rVV10 the least direct gap is only 0.18 eV, under our limit of 0.3 eV, below which the response to a field may not be converged.", "In r²SCAN+rVV10 the least direct gap is only 0.18 eV, under our limit of 0.7 eV, below which a response of third order depends strongly on the gap, and may not be converged. So the lines' areas, the permittivity and any longitudinal frequency are unsettled, and nothing that rests on them counts as a value.", "Its lines under 50 cm⁻¹ aren't counted among the strongest, in the shares or in the efficiencies. They lie close to the laser's own line, and their areas go nearly as the inverse square of an unsure frequency. As calculated, and in percent of the strongest line above 50 cm⁻¹, those areas are under 1 at 19, 13 at 23, 9 at 28, under 1 at 30, 2 at 40, 2 at 41, 2 at 45 and 7 at 46 cm⁻¹.", "By the unsettled areas, the line of largest area above 50 cm⁻¹, at 147 cm⁻¹ and of symmetry A1, has an efficiency of 201606 × 10⁻⁹ per cm and steradian, and 44% of the area of all the transverse lines above 50 cm⁻¹. Together, they have 456304 × 10⁻⁹ per cm and steradian.", "In the vibration at 147 cm⁻¹, with the largest move of an atom taken as 0.1 Å, the first-order changes of length include +0.04 to +0.07 Å for Sn–Se (2.63 to 2.67 Å long, and changing most at 2.67), −0.08 Å for Ag–Se (2.66 Å long), +0.05 Å for Sn–Te (2.72 Å long) and −0.02 to 0.00 Å for Ag–Te (2.75 to 2.79 Å long, and changing most at 2.76).", "With a least direct gap of only 0.18 eV in r²SCAN+rVV10, the Raman strengths are rough, and in our test a gap of 1.2 eV gave ZnO the wrong strongest line. They grow fast as a gap narrows, so any error in the gap shows in them, and a laser of 2.33 eV that is near the real gap, or above it, gives other strengths, by resonance.", "The lowest frequency is too near zero to tell whether the crystal would distort, since for such a vibration a real one under 20 cm⁻¹ can't be told from an imaginary one.", "Polar modes are given at their transverse frequencies, with only the Raman area that is scattered within about 15 cm⁻¹ of those. Their longitudinal and oblique waves scatter at other frequencies, up to 209 cm⁻¹, and are left out of the lines, the total and the shares."]}, "run_times": {"this_property": ["r²SCAN+rVV10 finite-difference Γ-point phonons with their ground state (12 atoms, 5×5×5 k-mesh): 13 s on one H100 GPU.", "r²SCAN+rVV10 finite-difference Γ-point phonons with their ground state (12 atoms, 448 k-points): 24 min on 16 vCPUs (Intel Xeon).", "r²SCAN DFPT permittivity and Born charges with their ground state (12 atoms, 5×5×5 k-mesh, 576-point k-mesh for the density and further k-points of its own for the field's response): 3.0 min on 16 vCPUs (AMD EPYC).", "r²SCAN DFPT Raman tensors and χ⁽²⁾ with their ground state (12 atoms, 36 k-points, 392-point k-mesh for the density and further k-points of its own for the field's response): 1.8 h on 16 vCPUs (Intel Xeon).", "Together these used 37 vCPU-hours and 13 s of an H100."]}}